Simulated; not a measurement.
{"formula": "Sc3MgIn4", "space_group": "I4/mmm", "property": "optical response and colour of a metal", "method": {"name": "r²SCAN", "program": "dft", "known_error": "In our tests on 21 metals, its reflectance near 633 nm missed the measured one by 4 percentage points in the median, but by 19 to 28 in copper, TiN and AuAl₂, and in an earlier test by 38 in VN."}, "notes": ["The spectrum is that of independent particles, without local fields or spin–orbit coupling. The free electrons' damping isn't calculated, but taken as 0.1 eV. The transitions between bands are smeared by 0.1 eV, and their lifetimes, which would smooth peaks and dips, are left out.", "A reflectance is a flat surface's at normal incidence, and the colour is that of its mirror reflection in daylight. They and ε are means over polarisations. The film is free-standing and has that mean ε, and the sunlight is AM1.5G. The sphere is far smaller than the wavelength, and a value for a range is a mean over photon energy.", "These are the figures of the magnetic order that is given, and can change much with that order. The plasma energy and colour can be far off if the moments are false.", "The lowest plasmon is taken as the first energy at which ε₁ rises through zero with an ε₂ under 2, or under 5 if that zero is sharp. The strongest peak of energy loss can lie far higher. Over 8 eV ε₁ often grazes zero, so the plasmon can be many eV wide, and another zero could have counted. Its energy hasn't been tested against measurement.", "The remaining notes are on the crystal's structure and ground state.", "r²SCAN can give a metal moments that are too large, or that the real one lacks, and can choose the wrong order."], "caution": "The crystal's structure or ground state is in some doubt; see the notes after the results.", "structure": {"cell": {"a": 4.494, "c": 17.522}, "sites": [["Sc", "2a", 0, 0, 0], ["Sc", "4e", 0, 0, 0.2453], ["Mg", "2b", 0, 0, 0.5], ["In", "8g", 0, 0.5, 0.1241]], "relaxed_in": "r²SCAN", "starting_structure": "a calculated one from the Alexandria database"}, "values": {"unscreened_plasma_energy_of_free_electrons_eV": 4.06, "least_unscreened_plasma_energy_over_polarisations_eV": 3.6, "polarisation_of_plasmon_and_onset": "across c", "lowest_plasmon_eV": 12.57, "interband_onset_eV": null, "reflectance_percent": {"450 nm": 52, "550 nm": 51, "633 nm": 52, "650 nm": 52}, "permittivity_at_633_nm": {"ε1": 2.4, "ε2": 20}, "interband_ε2": {"0.5 eV": 47, "0.75 eV": 31, "1 eV": 30, "1.25 eV": 26, "1.5 eV": 21, "2 eV": 20, "3 eV": 15, "5 eV": 9.0}, "colour_CIELAB": {"L*": 77, "a*": 1, "b*": -1, "C*": 1}, "sunlight_absorbed_by_an_opaque_piece_percent": 44, "daylight_through_a_10_nm_film_percent": 23, "width_of_hyperbolic_range_eV": 0.0, "absorption_of_a_small_sphere_in_water_um2_per_um3": {"400 to 700 nm": 14, "700 to 1350 nm": 5.9}, "mean_interband_ε2_from_800_to_2500_nm": 30}, "ground_state": {"method": "r²SCAN", "program": "dft", "energy_above_hull_meV_per_atom": 23, "magnetic_order": "ferromagnetic", "kind_of_order_is_decided_in_this_method": false}, "notes_on_the_results": {"notes": ["The free electrons' plasma energy is 4.06 eV (4.3 across c and 3.6 along c). The plasmon is given for light polarised across c, where the crystal conducts best. That polarisation's ε₁ first rises through zero at 1.31 eV, but with an ε₂ of 24 that is too damped to count as a plasmon. The lowest zero that is sharp, or has little loss, is the plasmon at 12.57 eV.", "For light polarised across c, the ε₂ of the transitions between bands is already over 1 at 0.3 eV, the lowest energy that is looked at, so no onset is given. A clear window, in which it stays under 1 just above the plasmon, is looked for only where the plasmon lies under 5 eV.", "At 633 nm, depending on the polarisation, it reflects 54% across c and 49% along c, a contrast of 5 points.", "The absorption of a small sphere of it in water has no strong, clear peak between 0.5 and 5 eV, but rises to 52 μm² per μm³ by 5 eV. The sphere's plasmon needs ε₁ near −3.5 and a small ε₂.", "From 3.48 eV to 4.79 eV, ε₁ is negative for one polarisation and positive for another, and that is the widest of several such stretches. But to count as hyperbolic it has to be larger in size than ε₂ in both, and no such range is 0.05 eV wide. Within that stretch it comes nearest at 4.21 eV, where ε is −5.8 + 13i across c and 4.4 + 9.9i along c.", "The remaining notes are on the crystal's structure and ground state.", "The magnetic order is undecided, since the lowest states are too close to rank with confidence."]}, "run_times": {"this_property": ["r²SCAN single point with independent-particle optics (8 atoms, 512 k-points, 116 bands, k·p interpolation between the k-points, spin-polarised): 2.6 min on 4 vCPUs (AMD EPYC)."]}}